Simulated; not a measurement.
{"series": "Cl at the O vacancy of amorphous SiO₂ in a stack of amorphous SiO₂ on amorphous InGaZnO₄ (model 2), by its depth at interface 1, amorphous InGaZnO₄ under amorphous SiO₂", "what_changes": "its depth, and with it the local bonds and strain, which differ from site to site", "about": "These values are gathered from the members' own records, and the series may have further members that aren't given here. A pair of members is compared in the methods that have both. The methods disagree on it if two put it in opposite orders, each by more than any stated margin, and it's otherwise too close to tell if one is within that margin. Signs are counted likewise. A percentage is null where the mean size is within the margin. Agreement between methods doesn't show that they're right.", "quantities": [{"quantity": "the binding energy against the free atoms or radicals, in eV, with the Fermi level at mid-gap in amorphous InGaZnO₄"}, {"quantity": "the energy that passivation takes up, in eV, with atoms exchanged with their elements and the Fermi level at mid-gap in amorphous InGaZnO₄"}, {"quantity": "the level +1/0 with the passivant, in eV over the valence edge of amorphous InGaZnO₄", "methods_and_checks": ["Plane-wave PAW DFT, with waves that fade out about a cutoff of 510 eV and end at 561, the one k-point (¼, ¼, ¼) and 0.01 eV of Gaussian smearing. The meta-GGA r²SCAN and the screened hybrid HSE06 each relaxed all the atoms, at a fixed lattice. The learned potential PET-MAD proposed the forms. Each defect is in its lowest held charge, and a group such as OH is whole unless a note says otherwise. A layer's band edges are calculated apart, in the same functional on a k-mesh, and lined up by the potential at its inner atoms. They are the bulk material's, and lack a thin layer's confinement, though a monolayer's are those of the lone sheet. A crystal's have r²SCAN's shift from spin–orbit coupling, which nothing else has, and a glass's lie in the tails of its bands. Against 10 measured activation energies of H₂'s reaction with dangling bonds and of the H's loss, with zero-point terms, HSE06 was 0.35 eV off on average (16% of their size). That missed our marks, but beat predicting no change between like cases. The others' mean misses were: HISS 0.36 eV (17%), r²SCAN 0.39 eV (18%). At the Si and Ge of a channel, its barriers counted from H₂ in the gas were on average 0.33 eV too low (21%), and its energies to free an H atom 0.48 eV too high (18%). Some of the measured barriers count from H₂ dissolved in the oxide, which could move that first error by 0.1 eV (6%) either way. Those are all in Si, SiGe, SiC or SiO₂, and no other material's, passivant's or step's energy was checked. r²SCAN's anharmonic X–H stretches were on average 2.6% from 12 measured ones, some of them on free surfaces. That failed our check, as it did no better between like cases than predicting no change. Against 10 measured levels of dangling bonds at Si and SiC under SiO₂, HSE06 was 0.58 eV off on average (28% of the gap). That failed our check, as it did no better between like cases than predicting no change. On Si its +1/0 levels were on average 0.31 eV too low (28%), and its 0/−1 levels 0.13 eV too high (12%). On SiC those of a C adatom over a second-layer C, which may not be the measured centre, were 2.01 eV too high (62%). Against 46 measured levels of main-group defects in bulk crystals, placed in the middle of such stacks' channels, HSE06 gave a value for 43, and was 0.13 eV off on average (7% of the gap). That missed our marks, but beat predicting no change between like cases. Against 24 measured levels of transition metals placed likewise, HSE06 was 0.18 eV off on average (13% of the gap). That passed our check. Against 9 measured levels in insulators, which are less surely assigned, HSE06 gave a value for 7, and was 0.54 eV off on average (8% of the insulator's calculated gap), mostly too low. That missed our marks, but beat predicting no change between like cases. Against 36 measured valence offsets at insulators, HSE06 was 0.73 eV off on average (36% of their size), mostly too low. That missed our marks, but beat predicting no change between like cases. HSE06's isotropic hyperfine couplings were a median of 22% from 9 measured ones. That missed our marks, but beat predicting no change between like cases. For amorphous SiO₂ on amorphous InGaZnO₄ (model 2), the HSE06 barrier for holes from amorphous InGaZnO₄ into amorphous SiO₂, as a mean over its interfaces, is 0.48 eV (30%) under one laboratory's measurement."], "members": [{"member": "at a depth of 1.7 Å (O204, which was bonded to two Si)", "note": "Bare: In r²SCAN charge +1 lies 0.48 eV lower, by its relaxation alone, once the defect has moved to a site nearby, which isn't counted here. Bare: In HSE06 charge +2 lies 0.31 eV lower, by its relaxation alone, once the defect has moved to a site nearby, which isn't counted here. Bare: In HSE06 these atoms have left their sites in the clean stack, by up to 1.8 Å: in charge +2 and +1, O234. The energies and levels of such a charge include that rearrangement. Bare: In charge +2 the atoms ended in different forms in HSE06 and r²SCAN, so part of their difference is one of structure. Bare: In HSE06's charge +1 the stack has rebonded well beyond the defect, and an atom over 5 Å away has moved by over 1 Å. Its energy and levels include that rearrangement. With the passivant: In r²SCAN charge +1 lies 0.50 eV lower, by its relaxation alone, once the defect has moved to a site nearby, which isn't counted here.", "HSE06": 3.72, "HISS": 4.31, "TASK": 3.05, "r²SCAN": 2.61}, {"member": "at a depth of 5.7 Å (O130, which was bonded to two Si)", "HSE06": 3.75, "HISS": 4.3, "TASK": 2.91, "r²SCAN": 2.81}], "agreement": {"margin": 0.05, "HISS against HSE06": {"on_each_member's_sign": {"agree": 2, "disagree": 0}, "on_each_pair's_order": {"agree": 0, "disagree": 0, "too_close_to_tell": 1}, "mean_difference": 0.57, "mean_absolute_difference_as_percent_of_the_mean_size": 15.3, "mean_absolute_difference_in_changes_between_members_as_percent_of_their_mean_size": null}, "TASK against HSE06": {"on_each_member's_sign": {"agree": 2, "disagree": 0}, "on_each_pair's_order": {"agree": 0, "disagree": 0, "too_close_to_tell": 1}, "mean_difference": -0.755, "mean_absolute_difference_as_percent_of_the_mean_size": 20.2, "mean_absolute_difference_in_changes_between_members_as_percent_of_their_mean_size": null}, "r²SCAN against HSE06": {"on_each_member's_sign": {"agree": 2, "disagree": 0}, "on_each_pair's_order": {"agree": 0, "disagree": 0, "too_close_to_tell": 1}, "mean_difference": -1.03, "mean_absolute_difference_as_percent_of_the_mean_size": 27.4, "mean_absolute_difference_in_changes_between_members_as_percent_of_their_mean_size": null}}}]}